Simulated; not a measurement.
{"formula": "Ag7CuF12", "space_group": "R-3", "property": "phonon spectrum", "method": {"name": "harmonic phonons by finite displacements in r²SCAN", "program": "Our DFT code for the forces and phonopy 4.13 for the interpolation, with our own scripts for the force constants and sums", "known_error": "In our tests of r²SCAN, 11 of 136 crystals with a measured structure had an imaginary mode, and in 7 crystals whose lowest mode was at 20i to 73i cm⁻¹, VASP's lay within 9 cm⁻¹ of it."}, "notes": ["The force constants are from frozen waves at 4 distinct wavevectors, on a superlattice that is at least 12 Å across. The softest waves were calculated again with more k-points.", "The electrons are smeared by 0.15 eV, which weakens any anomaly that comes from the Fermi surface.", "The zone's boundary is listed only where a wave doubles the cell.", "The k-points can move a metal's low modes far: in our tests a denser mesh raised one by half in one metal, and made a large imaginary one real in another.", "The spectrum is that of this magnetic state, and weak moments that the real metal lacks could hide an instability.", "The dispersion's lines are in the reciprocal axes of the conventional cell, and run from Γ up to the wave that doubles the primitive cell. A point with * is interpolated, which is least sure for the lowest branches, and can make a real mode imaginary. A mode with * that lies below the lowest calculated one may be the interpolation's own error.", "A negative frequency is an imaginary one.", "Wavevectors q are in the reciprocal axes of the conventional cell. After ≡ comes the shortest equivalent one.", "The remaining notes are on the crystal's structure and ground state.", "Without a U, r²SCAN can turn an insulating oxide or halide with moments into a metal.", "r²SCAN can give a metal moments that are too large, or that the real one lacks, and can choose the wrong order."], "caution": "Some of these results are doubtful; see the notes after them.", "values": {"has_imaginary_modes": true, "most_imaginary_frequency_cm-1": -22, "most_imaginary_at": "q = (1/2, 0, 1/2)", "highest_frequency_cm-1": 439, "optical_frequencies_at_gamma_cm-1": [-21, -21, 23, 23, 45, 45, 50, 56, 60, 69, 69, 74, 78, 88, 88, 89, 98, 98, 105, 109, 116, 117, 117, 132, 132, 142, 168, 168, 177, 177, 182, 182, 184, 201, 207, 207, 225, 225, 232, 236, 236, 254, 254, 269, 271, 300, 300, 332, 338, 338, 375, 375, 380, 401, 435, 435, 437], "frequencies_at_zone_boundary_cm-1": {"q = (1/2, 0, 1/2)": [-22, 10, 22, 28, 32, 42, 47, 49, 56, 57, 66, 66, 73, 74, 81, 86, 88, 92, 99, 99, 103, 110, 110, 113, 123, 130, 136, 138, 138, 142, 142, 164, 172, 180, 181, 190, 201, 204, 213, 218, 225, 231, 239, 243, 253, 254, 254, 282, 299, 301, 334, 338, 355, 365, 379, 384, 392, 433, 434, 439], "q = (0, 1/2, 1) ≡ (1/2, 1/2, 0)": [-10, 17, 19, 25, 30, 32, 42, 46, 50, 58, 59, 61, 69, 73, 80, 82, 84, 88, 91, 93, 94, 101, 110, 111, 121, 126, 130, 131, 141, 157, 164, 175, 177, 184, 190, 192, 197, 208, 208, 219, 228, 232, 232, 237, 253, 254, 262, 271, 292, 296, 336, 349, 361, 368, 380, 383, 384, 434, 435, 437], "q = (0, 0, 3/2) ≡ (0, 1, 1/2)": [9, 9, 17, 17, 35, 35, 39, 51, 66, 66, 76, 76, 76, 82, 84, 84, 88, 88, 95, 105, 111, 116, 116, 119, 119, 123, 128, 135, 135, 136, 136, 166, 180, 180, 187, 190, 200, 208, 208, 215, 224, 224, 239, 239, 252, 256, 256, 281, 295, 295, 346, 364, 364, 364, 374, 374, 383, 433, 433, 437]}, "dispersion_cm-1": {"(ζ, 0, 0)": {"ζ = 0": [-21, -21, 0, 0, 0, 23, 23, 45, 45, 50, 56, 60, 69, 69, 74, 78, 88, 88, 89, 98, 98, 105, 109, 116, 117, 117, 132, 132, 142, 168, 168, 177, 177, 182, 182, 184, 201, 207, 207, 225, 225, 232, 236, 236, 254, 254, 269, 271, 300, 300, 332, 338, 338, 375, 375, 380, 401, 435, 435, 437], "ζ = 1/4*": [-25, -22, 11, 14, 21, 27, 31, 43, 47, 54, 56, 59, 65, 69, 78, 78, 86, 88, 88, 97, 98, 106, 109, 116, 118, 121, 131, 132, 142, 167, 169, 175, 175, 183, 185, 187, 195, 205, 213, 224, 226, 230, 235, 239, 253, 253, 269, 269, 298, 299, 335, 338, 342, 374, 376, 380, 399, 435, 435, 437], "ζ = 3/4*": [-15, 17, 21, 24, 33, 37, 40, 44, 49, 55, 59, 68, 71, 73, 79, 80, 84, 86, 91, 93, 97, 100, 106, 116, 118, 126, 129, 130, 142, 162, 164, 170, 179, 187, 190, 196, 197, 201, 213, 217, 226, 230, 233, 236, 253, 253, 264, 270, 293, 296, 334, 349, 359, 371, 379, 380, 386, 435, 435, 437], "ζ = 3/2": [-10, 17, 19, 25, 30, 32, 42, 46, 50, 58, 59, 61, 69, 73, 80, 82, 84, 88, 91, 93, 94, 101, 110, 111, 121, 126, 130, 131, 141, 157, 164, 175, 177, 184, 190, 192, 197, 208, 208, 219, 228, 232, 232, 237, 253, 254, 262, 271, 292, 296, 336, 349, 361, 368, 380, 383, 384, 434, 435, 437]}, "(ζ, ζ, 0)": {"ζ = 0": [-21, -21, 0, 0, 0, 23, 23, 45, 45, 50, 56, 60, 69, 69, 74, 78, 88, 88, 89, 98, 98, 105, 109, 116, 117, 117, 132, 132, 142, 168, 168, 177, 177, 182, 182, 184, 201, 207, 207, 225, 225, 232, 236, 236, 254, 254, 269, 271, 300, 300, 332, 338, 338, 375, 375, 380, 401, 435, 435, 437], "ζ = 1/6*": [-25, -21, 11, 15, 22, 27, 34, 44, 47, 54, 55, 60, 65, 68, 79, 79, 85, 88, 88, 97, 99, 106, 109, 115, 120, 121, 130, 132, 142, 166, 169, 174, 175, 184, 185, 188, 194, 204, 214, 224, 226, 229, 235, 240, 253, 253, 269, 269, 297, 299, 336, 338, 343, 374, 376, 380, 399, 435, 435, 437], "ζ = 1/3*": [-16, -13, 16, 22, 28, 33, 42, 43, 51, 57, 61, 63, 65, 70, 78, 80, 82, 86, 90, 95, 99, 102, 109, 116, 122, 126, 128, 131, 142, 160, 167, 174, 175, 185, 188, 190, 197, 199, 218, 219, 226, 230, 234, 238, 253, 254, 265, 270, 293, 297, 336, 344, 355, 371, 378, 380, 391, 435, 435, 437], "ζ = 1/2": [-10, 17, 19, 25, 30, 32, 42, 46, 50, 58, 59, 61, 69, 73, 80, 82, 84, 88, 91, 93, 94, 101, 110, 111, 121, 126, 130, 131, 141, 157, 164, 175, 177, 184, 190, 192, 197, 208, 208, 219, 228, 232, 232, 237, 253, 254, 262, 271, 292, 296, 336, 349, 361, 368, 380, 383, 384, 434, 435, 437]}, "(0, 0, ζ)": {"ζ = 0": [-21, -21, 0, 0, 0, 23, 23, 45, 45, 50, 56, 60, 69, 69, 74, 78, 88, 88, 89, 98, 98, 105, 109, 116, 117, 117, 132, 132, 142, 168, 168, 177, 177, 182, 182, 184, 201, 207, 207, 225, 225, 232, 236, 236, 254, 254, 269, 271, 300, 300, 332, 338, 338, 375, 375, 380, 401, 435, 435, 437], "ζ = 3/4*": [18, 18, 20, 30, 30, 42, 42, 47, 53, 53, 59, 64, 73, 73, 81, 86, 86, 91, 91, 96, 97, 105, 105, 121, 121, 126, 133, 133, 133, 153, 168, 172, 172, 182, 187, 187, 201, 202, 202, 225, 225, 227, 241, 241, 253, 253, 256, 277, 296, 296, 331, 350, 350, 378, 378, 378, 389, 434, 434, 438], "ζ = 3/2": [9, 9, 17, 17, 35, 35, 39, 51, 66, 66, 76, 76, 76, 82, 84, 84, 88, 88, 95, 105, 111, 116, 116, 119, 119, 123, 128, 135, 135, 136, 136, 166, 180, 180, 187, 190, 200, 208, 208, 215, 224, 224, 239, 239, 252, 256, 256, 281, 295, 295, 346, 364, 364, 364, 374, 374, 383, 433, 433, 437]}}, "density_of_states": {"bin_width_cm-1": 25, "percent_of_modes": [5, 7, 9, 12, 8, 7, 4, 8, 6, 6, 6, 4, 0, 4, 3, 5, 0, 5], "percent_imaginary": 1.9}, "mean_frequency_cm-1": null, "zero_point_energy_meV_per_atom": null, "vibrational_entropy_J_per_K_mol_atoms": null, "isochoric_heat_capacity_J_per_K_mol_atoms": null}, "structure": {"cell": {"a": 12.592, "c": 6.234}, "sites": [["Ag", "3a", 0, 0, 0], ["Ag", "18f", 0.025, 0.4426, 0.1819], ["Cu", "3b", 0, 0, 0.5], ["F", "18f", 0.0167, 0.4259, 0.687], ["F", "18f", 0.0449, 0.9045, 0.3213]], "relaxed_in": "r²SCAN", "starting_structure": "a calculated one from the Alexandria database"}, "ground_state": {"method": "r²SCAN", "program": "our DFT code", "energy_above_hull_meV_per_atom": 73, "magnetic_order": "ferromagnetic"}, "notes_on_the_results": {"notes": ["There are imaginary modes at 3 of the 4 wavevectors that were calculated. The lowest calculated mode is 22i cm⁻¹ at q = (1/2, 0, 1/2). It has 78% of its kinetic energy on Ag and 18% on F. Ag moves furthest. So in r²SCAN the crystal would distort at 0 K, but that functional can invent such a mode in a magnetic metal. In our test it gave a stable ferromagnet (hcp Co) a mode of about 250i cm⁻¹ in two codes, where PBEsol has a real one at 266 cm⁻¹.", "The sums over the modes don't count as values, since they need every mode to be real. With every imaginary mode, which is 1.9% of all, taken as a real one of the same size, the sums over the zone give a mean frequency of 178 cm⁻¹, a zero-point energy of 33.1 meV per atom, and at 298 K an entropy of 37.3 and a heat capacity of 23.0 J/(K·mol of atoms). The lowest gap in the spectrum runs from 243 to 251 cm⁻¹.", "It's calculated as a metal, without LO–TO splitting, so if the real crystal has a gap, the top of each band of modes may be too low.", "The forces are those of its calculated ferromagnetic order at 0 K.", "The remaining notes are on the crystal's structure and ground state.", "The Cu ions lie on a symmetry axis and, by a rough count from the net moment, may have their d level partly filled. Uniform strains that split it led to no clearly lower state, but no run started from a Jahn–Teller distortion that alternates from ion to ion. So r²SCAN could have missed a gap that needs such a distortion, or an order of the orbitals or charges."]}, "run_times": {"this_property": ["Our DFT code, r²SCAN single point, 192 runs (spin-polarised): from 43 s (20 atoms, 6×6×6 k-mesh) to 15 min (40 atoms, 160 k-points) on 16 vCPUs, summing to 20 h.", "phonopy, phonon spectrum and thermal properties from given force constants (20 atoms): 4 s on 4 vCPUs (AMD EPYC).", "phonopy, phonon density of states from given force constants (20 atoms): 3 s on 4 vCPUs (AMD EPYC).", "phonopy, phonon dispersion from given force constants (20 atoms): 2 s on 4 vCPUs (AMD EPYC).", "Together these used 319 vCPU-hours."]}}